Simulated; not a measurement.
{"formula": "C10H11BrO", "space_group": "P2_1", "property": "refractive index and optical absorption", "method": {"name": "r²SCAN+rVV10 by independent particles, moved to HSE06's gap, without excitons, local fields, phonons or spin–orbit coupling", "program": "dft", "known_error": "In our tests on three crystals of molecules or rare-gas atoms the refractive index was 6 to 9% too high, partly because their relaxed cells are denser than the measured ones."}, "notes": ["The onsets rest on HSE06's gap, which is too narrow in such crystals, and leave out excitons, which lower a real edge and so take back much of that error, or reverse it. In our two tests, that gap lay 0.3 and 0.4 eV above the measured edge of absorption.", "Coordinates of k are in the reciprocal axes of the conventional cell.", "The remaining notes are on the crystal's structure and ground state.", "In a crystal of molecules, the gap in r²SCAN+rVV10 was typically 35 to 45% narrower than by G₀W₀ in our tests."], "structure": {"cell": {"a": 7.619, "b": 5.077, "c": 11.485, "beta": 102.4}, "sites": [["C", "2a", 0.0269, 0, 0.124], ["C", "2a", 0.0922, 0.3072, 0.2868], ["C", "2a", 0.0857, 0.8939, 0.7385], ["C", "2a", 0.1417, 0.1045, 0.6606], ["C", "2a", 0.1486, 0.1109, 0.2191], ["C", "2a", 0.1497, 0.588, 0.9023], ["C", "2a", 0.2087, 0.7852, 0.8349], ["C", "2a", 0.3426, 0.1008, 0.6659], ["C", "2a", 0.4031, 0.8689, 0.8655], ["C", "2a", 0.4468, 0.1038, 0.7937], ["H", "2a", 0.0681, 0.8453, 0.0707], ["H", "2a", -0.0078, 0.7587, 0.4892], ["H", "2a", 0.1154, 0.2991, 0.6958], ["H", "2a", 0.1861, 0.3921, 0.3618], ["H", "2a", 0.2441, 0.5018, 0.9772], ["H", "2a", 0.2867, 0.0436, 0.2424], ["H", "2a", 0.3799, 0.263, 0.6144], ["H", "2a", 0.4079, 0.2869, 0.8322], ["H", "2a", 0.4088, 0.6141, 0.2026], ["H", "2a", 0.441, 0.9137, 0.9609], ["H", "2a", 0.4871, 0.7017, 0.8513], ["O", "2a", 0.0393, 0.0819, 0.5429], ["Br", "2a", 0.407, 0.7871, 0.5803]], "relaxed_in": "r²SCAN+rVV10", "starting_structure": "a measured one from the Crystallography Open Database"}, "values": {"refractive_index_at_long_wavelengths": 1.76, "electronic_permittivity": 3.09, "refractive_index_at_589_nm": 1.79, "refractive_index_at_589_nm_by_polarisation": {"at 13° from c": 1.76, "along b": 1.79, "at 25° from a": 1.83}, "birefringence_at_long_wavelengths": 0.063, "birefringence_at_589_nm": 0.071, "abbe_number": 30, "onset_of_direct_absorption_at_1_per_μm_eV": 5.36, "onset_above_band_gap_eV": 0.09, "onset_of_direct_absorption_at_10_per_μm_eV": 5.42, "direct_absorption_at_589_nm_per_μm": 0, "efficiency_of_an_ideal_solar_cell_0.5_μm_thick_by_direct_absorption_percent": 0.0}, "ground_state": {"method": "r²SCAN+rVV10", "program": "dft", "energy_above_hull_meV_per_atom": 142, "magnetic_order": "none"}, "notes_on_the_results": {"notes": ["Every transition is moved up by 0.82 eV, which makes the least direct gap 5.36 eV, as in HSE06. The band gap in HSE06 is 5.27 eV, and without phonons nothing is absorbed between the two.", "The transition across r²SCAN+rVV10's least direct gap, at a point near k = (0.07, 0, −0.07), is weak: its Kane energy 2|p|²/m is 0.83 eV, as a mean over polarisations. The first transition at that point whose mean Kane energy is 1 eV or more lies 0.14 eV higher. But absorption is strong just above that gap, so the transition across the least direct gap doesn't describe the edge.", "Up to 12 eV, the mean ε₂, smoothed by 0.1 eV, has peaks of 5.8 at 5.7 eV and 2.3 at 8.8 eV."]}, "run_times": {"this_property": ["HSE06 single point with band energies (46 atoms, 12 k-points, bands at 11 k-points): 32 s on 16 vCPUs (AMD EPYC).", "r²SCAN+rVV10 single point with independent-particle optics (46 atoms, 36 k-points, 18-point k-mesh for the optics, 172 bands, k·p interpolation between the k-points): 28 s on 16 vCPUs (AMD EPYC).", "r²SCAN+rVV10 single point with independent-particle optics (46 atoms, 36 k-points, 1 k-point for the optics, 74 empty bands): 30 s on 16 vCPUs (AMD EPYC).", "Together these used 24 vCPU-minutes."]}}